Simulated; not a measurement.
{"property": "how strain changes a hop's barrier", "host": "C54 TiSi2", "formula": "TiSi2", "defect": "Cr on a site of Ti paired with a vacancy of Ti", "symbol": "Cr_Ti–v_Ti", "method": "Plane-wave PAW DFT, in a supercell of 96 sites with 4×4×4 k-points, Methfessel–Paxton smearing of 0.2 eV and the defect's own symmetry, at 0 K and without vibrations, dispersion or spin–orbit coupling. The starts are the lowest form and the highest saddle of the lowest path for long-range travel that a search with elastic bands had found in r²SCAN, without strain and with an older build. That path keeps the vacancy within 4.9 Å of the guest. PBEsol relaxed the atoms to 0.005 eV/Å without strain, and to 0.01 at each strain of the series. The saddle, to twice those forces, came from a minimum-mode search on 2×2×2 k-points that tested its curvature and order once but not its ends, and was mostly followed by relaxations across that mode and our own Newton steps along it. r²SCAN and RPBE each moved the atoms again, without strain. Each method has its own lattice and elastic constants, and its cutoff's middle is 390 eV in PBEsol, 570 eV in r²SCAN and 390 eV in RPBE. Each relaxed cell was searched for lower electronic states of that symmetry. A strained one starts from the unstrained structure and magnetic order, so another form may come lower under strain. Dipoles come from the stress less the perfect supercell's, averaged over the defect's own symmetry.", "known_error": "This kind missed its check against measurements. The main methods missed five measured migration volumes, all small and four of them in metals, by 93% of their mean size on average, and one in its sign. PBEsol came within 15% on average of ten activation volumes of diffusion in Cu, Ag, Au and Al, but those are mostly the vacancy's formation. Five interstitials' anisotropies at rest in bcc metals came within 4% on average, though four were measured only as one range. No compound or saddle's anisotropy was checked. The k-mesh suits the barrier and the migration volume, in which its error mostly cancels, but is coarse for each state's own relaxation volume and dipole. ", "definitions": "Strain and stress are positive in tension. The conventional cell's a lies along x and its b in the plane of x and y, and tensors are listed as xx, yy, zz, yz, xz and xy. The elastic dipole is minus the formation energy's slope in the strain, with the atoms' chemical potentials fixed. The relaxation volume is that energy's slope in the pressure, where 1 Å³ is 6.24 meV/GPa. It's the crystal's change of volume at a fixed number of sites. An atom's listed neighbours are only its nearest, and may leave out bonds that are over about a tenth longer. So these volumes and the series leave out the new site that a vacancy's atom may take elsewhere, which its formation volume and enthalpy would include. The barrier is the saddle's energy over the lowest form's, which needn't lie beside it, and leaves out the defect's formation. The migration dipole is the saddle's less the mean over the lowest form's orientations, and a positive migration volume means that pressure raises the barrier. Under biaxial strain the crystal is a film on the named plane with a free face, and under uniaxial stress a bar along the named direction with free sides, both by linear elasticity.", "notes": ["In this host the slopes under biaxial strain or uniaxial stress may depend on the k-mesh. In three of eight repeats on a finer k-mesh in non-cubic metals, a single defect's slope under biaxial strain or uniaxial stress moved by 12 to 17%, while its volume held.", "Another saddle on the path lay within 0.15 eV of this one, and could become the highest under strain.", "The series changes the barrier by more than the margin at which the search met another form. No such rival was strained, so at the larger strains this needn't be the barrier to travel.", "Without strain, one such path runs only along one line, or any equivalent one, and the search found none as low that spreads further."], "host_crystal": {"space_group": "Fddd", "a_b_c_Å": {"PBEsol": [4.761, 8.179, 8.499], "r²SCAN": [4.779, 8.228, 8.52], "RPBE": [4.836, 8.321, 8.611]}, "volume_per_atom_Å3": {"PBEsol": 13.79, "r²SCAN": 13.96, "RPBE": 14.44}, "bulk_modulus_GPa": {"PBEsol": 151, "r²SCAN": 147, "RPBE": 133}, "elastic_constants_in_PBEsol_GPa": {"C11": 336, "C12": 31, "C13": 87, "C22": 338, "C23": 27, "C33": 428, "C44": 76, "C55": 111, "C66": 124}}, "lowest_form": {"structure_in_PBEsol": {"point_group_within_0.04_Å": "1", "in_words": "One Cr has 10 Si at 2.45 to 2.71 Å, and lies on a site of Ti, which in the perfect crystal has 10 neighbours at a mean 2.66 Å. A site of Ti, which in the perfect crystal has 10 neighbours at a mean 2.66 Å, is empty, with 4 Si at 2.38 to 2.42 Å and 6 Si at 2.71 to 2.75 Å from its middle.", "nearest_atoms_Å": ["Cr 0.60 1.03 1.07", "Si 0.51 -1.60 0.95", "Si 0.49 -0.40 -3.09", "Si -1.69 -0.39 0.95", "Si -1.72 -1.68 -3.12", "Si 1.76 1.70 3.13", "Si -0.60 0.30 3.11", "Si 1.74 0.32 -1.00", "Si -0.57 1.69 -1.02", "Si -1.76 2.33 1.06", "Si 2.95 2.35 1.04", "Si 0.59 3.71 1.05", "Si 2.94 -0.31 1.07", "Si 1.75 -2.37 -1.10", "Si -2.97 0.30 -1.09", "Si -2.98 -2.39 -1.06", "Si -0.62 -3.78 -1.08"]}, "change_in_the_cell's_moment_μB": {"PBEsol": 0.0, "r²SCAN": 0.3, "RPBE": 0.0}, "guest's_moment_μB": {"PBEsol": 0.0, "r²SCAN": 0.4, "RPBE": 0.0}, "Bader_charges_and_volumes_in_PBEsol": "Cr +0.35 e and 11.5 Å³; the perfect host's Si -0.54 e and 15.6 Å³; the perfect host's Ti +1.08 e and 10.2 Å³", "elastic_dipole_eV": {"PBEsol": [-13.0, -8.3, -10.1, 1.3, 0.1, 0.7], "r²SCAN": [-13.5, -8.0, -10.3, 1.3, 0.1, 0.7], "RPBE": [-12.2, -7.5, -9.6, 1.1, 0.1, 0.6]}, "relaxation_volume_Å3": {"PBEsol": -11.0, "r²SCAN": -11.5, "RPBE": -11.6}}, "saddle": {"structure_in_PBEsol": {"point_group_within_0.04_Å": "1", "in_words": "One Cr has 5 Si at 2.47 to 2.51 Å and 4 Si at 2.67 to 2.71 Å, and lies on a site of Ti, which in the perfect crystal has 10 neighbours at a mean 2.66 Å. One Ti lies between the sites, with 4 Si at 2.39 to 2.45 Å. A site of Ti, which in the perfect crystal has 10 neighbours at a mean 2.66 Å, is empty, with 2 Si at 2.40 Å, 6 Si at 2.67 to 2.78 Å and 2 Si at 3.00 to 3.07 Å from its middle. A site of Ti, which in the perfect crystal has 10 neighbours at a mean 2.66 Å, is empty, with 2 Si at 2.40 to 2.41 Å, 6 Si at 2.69 to 2.77 Å and 2 Si at 3.04 to 3.08 Å from its middle. The host's other largest moves are Si by 0.35 Å, Si by 0.34 Å and Si by 0.34 Å.", "nearest_atoms_Å": ["Cr 3.14 -0.77 0.79", "Ti -1.02 0.26 -0.25", "Si 1.05 0.62 0.87", "Si -1.60 0.59 -3.34", "Si 0.63 1.94 -3.37", "Si -2.75 -1.42 2.83", "Si -0.50 -0.07 2.79", "Si -3.09 -0.17 -1.42", "Si -0.43 -1.79 -1.45", "Si -1.68 2.31 0.91", "Si 4.29 -0.04 2.85", "Si 1.92 -0.16 -1.28", "Si 1.94 -1.45 2.85", "Si 4.29 -1.49 -1.30", "Si -2.83 2.52 -1.30", "Si 5.47 -2.08 0.79", "Si 0.74 -1.99 0.74", "Si 3.10 -3.46 0.80", "Si 5.50 0.57 0.78", "Si 1.93 2.61 -1.32"]}, "Bader_charges_and_volumes_in_PBEsol": "Cr +0.36 e and 11.4 Å³; Ti +1.08 e and 12.0 Å³", "elastic_dipole_eV": {"PBEsol": [-5.5, -1.1, -0.5, 4.7, 9.1, -1.9], "r²SCAN": [-5.6, 0.2, -0.4, 4.4, 8.6, -2.4], "RPBE": [-4.5, 0.2, -0.3, 4.2, 7.9, -2.0]}, "relaxation_volume_Å3": {"PBEsol": -2.6, "r²SCAN": -2.1, "RPBE": -1.9}}, "hop": {"largest_moves_between_its_ends": "Ti by (1.2, 2.1, -2.2) Å", "barrier_eV": {"PBEsol": 4.01, "r²SCAN": 4.01, "RPBE": 3.73}, "migration_dipole_eV": {"PBEsol": [7.5, 7.3, 9.6, 4.7, 9.1, -1.9], "r²SCAN": [7.9, 8.2, 10.0, 4.4, 8.6, -2.4], "RPBE": [7.7, 7.8, 9.3, 4.2, 7.9, -2.0]}, "migration_volume_Å3": {"PBEsol": 8.4, "r²SCAN": 9.3, "RPBE": 9.8}, "slopes_of_the_barrier": {"meV_per_%_of_biaxial_strain": {"(0 0 1)": {"PBEsol": -122, "r²SCAN": -136, "RPBE": -129}}, "meV_per_%_of_strain_under_uniaxial_stress": {"[1 0 0]": {"PBEsol": -50, "r²SCAN": -55, "RPBE": -53}}}, "classical_rates_with_an_assumed_prefactor_of_1e13_per_s": {"at_400_°C": {"log10_of_hops_per_s": {"PBEsol": -17.0, "r²SCAN": -17.1, "RPBE": -14.9}, "factor_at_1_GPa_of_pressure": {"PBEsol": 0.4, "r²SCAN": 0.37, "RPBE": 0.35}, "range_of_the_methods_in_decades": 2.2}}}, "agreement_of_the_methods": "Each of the defect's volumes and slopes has 3 methods. Of the 5 that aren't close to zero, they agree on every sign, and their range is a median 10% of the largest size.", "series_in_PBEsol": {"hydrostatic_pressure": {"volume_change_%": [-1.5, 0.0, 1.5], "pressure_GPa": [2.35, 0.0, -2.19], "lowest_form": {"mean_distance_from_Cr_to_its_10_nearest_Si_Å": [2.586, 2.599, 2.612], "mean_distance_from_an_empty_site_of_Ti_to_its_neighbours_Å": [2.575, 2.591, 2.608]}, "saddle": {"mean_distance_from_Cr_to_its_9_nearest_Si_Å": [2.567, 2.579, 2.59], "mean_distance_from_an_empty_site_of_Ti_to_its_neighbours_less_any_that_has_left_its_site_Å": [2.717, 2.734, 2.752]}, "barrier_eV": [4.13, 4.012, 3.892]}, "biaxial_strain_on_(0 0 1)": {"strain_%": [-2.0, -1.0, 0.0, 1.0, 2.0], "stress_GPa": [-7.89, -3.73, 0.0, 3.33, 6.28], "volume_change_per_unit_strain": 1.73, "lowest_form": {"mean_distance_from_Cr_to_its_10_nearest_Si_Å": [2.564, 2.582, 2.599, 2.616, 2.633], "mean_distance_from_an_empty_site_of_Ti_to_its_neighbours_Å": [2.554, 2.572, 2.591, 2.61, 2.629]}, "saddle": {"mean_distance_from_Cr_to_its_9_nearest_Si_Å": [2.55, 2.564, 2.579, 2.593, 2.607], "mean_distance_from_an_empty_site_of_Ti_to_its_neighbours_less_any_that_has_left_its_site_Å": [2.692, 2.713, 2.734, 2.756, 2.779]}, "barrier_eV": [4.207, 4.122, 4.012, 3.879, 3.73]}, "uniaxial_stress_along_[1 0 0]": {"strain_%": [-1.0, 0.0, 1.0], "stress_GPa": [-3.27, 0.0, 3.06], "volume_change_per_unit_strain": 0.73, "lowest_form": {"mean_distance_from_Cr_to_its_10_nearest_Si_Å": [2.591, 2.599, 2.607], "mean_distance_from_an_empty_site_of_Ti_to_its_neighbours_Å": [2.584, 2.591, 2.599]}, "saddle": {"mean_distance_from_Cr_to_its_9_nearest_Si_Å": [2.57, 2.579, 2.587], "mean_distance_from_an_empty_site_of_Ti_to_its_neighbours_less_any_that_has_left_its_site_Å": [2.724, 2.734, 2.745]}, "barrier_eV": [4.058, 4.012, 3.957]}}, "run_times": ["PBEsol relaxation and search for lower states of the perfect supercell, in the DFT code (96 atoms): 91 s on 32 vCPUs (AMD EPYC).", "PBEsol relaxation and search for lower states, in the DFT code (95 atoms): 415 s on 32 vCPUs (Intel Xeon).", "PBEsol relaxations and searches for lower states under strain of the perfect supercell, in the DFT code, 3 runs (96 atoms): 197 to 378 s each on 32 vCPUs (AMD EPYC).", "PBEsol relaxations and searches for lower states under strain, in the DFT code, 3 runs (95 atoms): 471 to 1,044 s each on 32 vCPUs (Intel Xeon).", "PBEsol saddle search, in the DFT code (95 atoms): 349 s on 32 vCPUs (Intel Xeon).", "PBEsol saddle search and search for lower states, in the DFT code (95 atoms): 363 s on 32 vCPUs (AMD EPYC).", "PBEsol saddle searches and searches for lower states under strain, in the DFT code, 3 runs (95 atoms): 558 to 976 s each on 32 vCPUs (AMD EPYC, Intel Xeon).", "r²SCAN relaxation and search for lower states of the perfect supercell, in the DFT code (96 atoms): 141 s on 32 vCPUs (AMD EPYC).", "r²SCAN relaxation and search for lower states, in the DFT code (95 atoms): 615 s on 32 vCPUs (AMD EPYC).", "r²SCAN saddle search and search for lower states, in the DFT code (95 atoms): 4,010 s on 32 vCPUs (Intel Xeon).", "RPBE relaxation and search for lower states of the perfect supercell, in the DFT code (96 atoms): 89 s on 32 vCPUs (AMD EPYC).", "RPBE relaxation and search for lower states, in the DFT code (95 atoms): 235 s on 32 vCPUs (AMD EPYC).", "RPBE saddle search and search for lower states, in the DFT code (95 atoms): 444 s on 32 vCPUs (Intel Xeon)."]}